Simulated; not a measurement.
{"formula": "Co5Si2B", "space_group": "I4/mcm", "property": "plasma frequency and Fermi velocity", "method": {"name": "r²SCAN", "program": "The DFT code and BoltzTraP2 26.3.1", "known_error": "In our tests on 28 metals, its plasma frequencies missed the measured ones by 13% in the median and were mostly too high, most of all in the magnets Fe and FeSn, at 1.7 and 2.6 times the measured."}, "notes": ["BoltzTraP2 interpolated the bands from 134 irreducible k-points. The sums over the Fermi surface are at 300 K, without spin–orbit coupling. The plasma frequency is Drude's, unscreened. All electrons are taken to have one mean free path λ, which isn't calculated. Correlations that make electrons heavier are left out.", "These are the figures of the magnetic order that is given, and can change much with that order.", "The remaining notes are on the crystal's structure and ground state.", "r²SCAN puts the magnetic metals Cr, Fe and Co too low in energy beside many of their compounds, so one that has been made can seem unstable, most of all where that element is among its competing phases.", "r²SCAN can give a metal moments that are too large, or that the real one lacks, and can choose the wrong order."], "structure": {"cell": {"a": 8.551, "c": 4.343}, "sites": [["Co", "4b", 0, 0.5, 0.25], ["Co", "16k", 0.0732, 0.2052, 0], ["Si", "8h", 0.1684, 0.6684, 0], ["B", "4a", 0, 0, 0.25]], "relaxed_in": "r²SCAN", "starting_structure": "a calculated one from the Open Quantum Materials Database"}, "values": {"plasma_frequency_eV": 2.73, "rms_fermi_velocity_1e5_m_per_s": 2.48, "resistivity_times_mean_free_path_1e-16_ohm_m2": 18.5, "lowest_plasma_frequency_eV": 2.06, "highest_plasma_frequency_eV": 3.73, "resistivity_times_mean_free_path_along_best_axis_1e-16_ohm_m2": 10.4, "resistivity_times_mean_free_path_along_worst_axis_1e-16_ohm_m2": 30.6, "spin_polarisation_of_current_percent": 20}, "ground_state": {"method": "r²SCAN", "program": "dft", "energy_above_hull_meV_per_atom": 27, "magnetic_order": "ferromagnetic"}, "notes_on_the_results": {"notes": ["The plasma frequency is 2.06 eV in the ab plane and 3.73 along c, with a root mean square of 2.73.", "The resistivity times λ is 30.6 × 10⁻¹⁶ Ω m² in the ab plane and 10.4 along c, with a harmonic mean of 18.5.", "The mean plasma frequency is 2.12 eV for the majority spin and 1.73 eV for the minority spin, which add in squares. In these sums the two spins have 0.16 and 0.31 states per eV and atom, with root-mean-square velocities of 3.30 and 1.93 × 10⁵ m/s. With one relaxation time, the current's spin polarisation is 20%, in favour of the majority spin."]}, "run_times": {"this_property": ["r²SCAN single point with band energies, 3 runs (16 atoms, 648 k-points, spin-polarised): from 20 s (bands at 78 k-points) to 36 s (bands at 320 k-points) on 16 vCPUs (AMD EPYC), summing to 84 s.", "BoltzTraP2, band interpolation and Boltzmann transport, 2 runs (16 atoms, 17 bands): 6 s (78 irreducible k-points) and 6 s (134 irreducible k-points) on 4 vCPUs (Intel Xeon).", "Together these used 23 vCPU-minutes."]}}